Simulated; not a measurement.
{"formula": "InVSe3", "space_group": "P2_1/m", "property": "magnetic ordering temperature, exchange couplings and magnons", "method": {"name": "r²SCAN fit to collinear orders' energies, with a classical Monte Carlo", "program": "The DFT code and UppASD 6.0.2", "known_error": "On insulators in our tests, it came within a quarter of the measured ordering temperature for 8 of 17, and was mostly too high."}, "notes": ["The couplings are from the energies of collinear orders, with the relaxed crystal held. 14 runs were made, in cells of up to 20 atoms. The k-meshes have 40 to 80 points.", "The Curie–Weiss temperature is much rougher than an ordering temperature, and can have the wrong sign where couplings compete.", "A coupling's neighbours are the number of such pairs that an atom of its first site has, on average.", "With the same couplings, quantum spins S would have mean-field and Curie–Weiss temperatures (S + 1)/S times as large as these classical ones.", "The remaining notes are on the crystal's structure and ground state.", "r²SCAN can choose the wrong magnetic order, or give one to a crystal that really has none."], "caution": "Some of these results are doubtful; see the notes after them.", "structure": {"cell": {"a": 6.89, "b": 3.898, "c": 9.008, "beta": 94.38}, "sites": [["In", "2e", 0.1764, 0.25, 0.3993], ["V", "2e", 0.4213, 0.25, 0.8682], ["Se", "2e", 0.0687, 0.25, 0.6803], ["Se", "2e", 0.5203, 0.25, 0.3194], ["Se", "2e", 0.7379, 0.25, 0.9958]], "relaxed_in": "r²SCAN", "starting_structure": "a calculated one from the Alexandria database"}, "values": {"neel_temperature_K": null, "mean_field_temperature_K": 1220, "curie_weiss_temperature_K": 1220, "model_keeps_the_order": true, "magnon_bandwidth_meV": 508, "mean_spins_with_what_they_induce_μB": {"V": 2.0}, "chief_couplings": [{"pair": "V–V", "distance_Å": 3.2, "neighbours": 2, "J_meV": 127.0}, {"pair": "V–V", "distance_Å": 3.9, "neighbours": 2, "J_meV": 30.7}]}, "ground_state": {"method": "r²SCAN", "program": "dft", "energy_above_hull_meV_per_atom": 54, "magnetic_order": "antiferromagnetic"}, "notes_on_the_results": {"notes": ["They are fitted to E = −Σ J e·e over pairs of unit vectors, so a positive J favours parallel spins. There are 5 couplings, out to 7.1 Å, which take in those of longer bonds. Of the couplings, 3 are too small to tell from none, and taken as none. The fit has no separate term for one bond within that reach, at 6.37 Å, so its coupling is either missing or taken in by others. The fit misses the energies by 1.1 meV per spin, where those energies span 260 meV per spin.", "All of one atom's couplings add up to: V +316 meV.", "In the model this order is stable against every small turn, so no spiral, canting or other order lies lower.", "In a classical Monte Carlo (UppASD) it orders at 38 K, against 1220 K in mean field. Its couplings of over a twentieth of the strongest join the spins only into chains. The Monte Carlo's figure then rests on what little holds the order together, and on the shape of the sample that was simulated, so it isn't given as a value. Whether and where the real crystal orders would also depend on quantum fluctuations and on the anisotropy, which is left out.", "The magnons are from linear spin-wave theory without anisotropy, and a softer mode lies below the long waves, so no speed is given for them.", "The remaining notes are on the crystal's structure and ground state.", "Without a U, the gap in r²SCAN of a compound with moments on an open d shell can be several times too narrow."]}, "run_times": {"this_property": ["r²SCAN single point, 12 runs (20 atoms, spin-polarised): from 12 s to 20 s (both of those: 48 k-points) on 16 vCPUs (AMD EPYC), summing to 3.2 min.", "r²SCAN single point, 2 runs (10 atoms, 80 k-points, spin-polarised): 23 to 41 s each on 4 vCPUs (AMD EPYC).", "UppASD, classical Heisenberg Monte Carlo temperature scan with the model's ground state and spin waves (4 spins and 8 couplings per cell, supercells of some thousands of spins): 25 s on 16 vCPUs (AMD EPYC).", "Together these used 63 vCPU-minutes."]}}